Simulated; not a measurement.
{"formula": "Ag14Sn2Te9", "space_group": "P-1", "property": "Bader charges", "method": {"name": "r²SCAN+rVV10, with Bader's analysis of the density", "program": "our DFT code", "known_error": "In our tests on over 100 crystals, our DFT code's and VASP's mean charges of an element differed by 0.01 e in the median, and by about 0.3 e at most, in perchlorates, where our DFT code's match a calculation with all the electrons."}, "notes": ["Sites are numbered by element in the order of the structure's list, and are given only where an element's atoms differ by 0.05 e or more.", "A Bader charge is not an oxidation state: in a salt it's usually smaller, and in an alloy it also counts how the atoms share the space.", "Our own script averages the atoms' charges, and gives any maximum of the density on a bond between two like atoms of a non-metal or metalloid to those atoms.", "The values leave out spin–orbit coupling.", "The remaining notes are on the crystal's structure and ground state.", "r²SCAN+rVV10 puts Cu's and Ag's filled d levels too high, so such a compound's gap is typically 0.6 to 1.1 eV too narrow, and can close."], "caution": "The crystal's structure or ground state is in some doubt; see the notes after the results.", "values": {"mean_charges_e": {"Ag": 0.15, "Sn": 0.66, "Te": -0.38}, "charges_of_unlike_sites_e": {"Ag1": 0.19, "Ag2": 0.15, "Ag3": 0.14, "Ag4": 0.12, "Ag5": 0.16, "Ag6": 0.17, "Ag7": 0.13, "Te1": -0.38, "Te2": -0.37, "Te3": -0.36, "Te4": -0.42, "Te5": -0.37}, "mean_basin_volumes_Å3": {"Ag": 21.0, "Sn": 25.6, "Te": 33.2}}, "structure": {"cell": {"a": 7.571, "b": 8.73, "c": 10.866, "alpha": 86.82, "beta": 83.51, "gamma": 64.55}, "sites": [["Ag", "2i", 0.0248, 0.6474, 0.0365], ["Ag", "2i", 0.0455, 0.9359, 0.7417], ["Ag", "2i", 0.0738, 0.5914, 0.5729], ["Ag", "2i", 0.1682, 0.8521, 0.4435], ["Ag", "2i", 0.3158, 0.0551, 0.0752], ["Ag", "2i", 0.3328, 0.7047, 0.8932], ["Ag", "2i", 0.3293, 0.0211, 0.5981], ["Sn", "2i", 0.4182, 0.3038, 0.6918], ["Te", "1a", 0, 0, 0], ["Te", "2i", 0.0018, 0.3225, 0.6927], ["Te", "2i", 0.2781, 0.1112, 0.3327], ["Te", "2i", 0.363, 0.3387, 0.9657], ["Te", "2i", 0.3949, 0.661, 0.638]], "relaxed_in": "r²SCAN+rVV10", "starting_structure": "a calculated one from the Alexandria database"}, "ground_state": {"method": "r²SCAN+rVV10", "program": "our DFT code", "energy_above_hull_meV_per_atom": 79, "magnetic_order": "none"}, "notes_on_the_results": {"notes": ["The remaining notes are on the crystal's structure and ground state.", "Started from a learned potential's guess instead, DFT relaxes the crystal into another form, with space group P-1 and 25.48 Å³ per atom, which is 7 meV per atom lower, and which the energy above the hull doesn't count."]}, "run_times": {"this_property": ["Our DFT code, r²SCAN+rVV10 single point with Bader charges (25 atoms, 75 k-points): 75 s on 16 vCPUs (Intel Xeon)."]}}